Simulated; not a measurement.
{"formula": "K4Nb2Si8O23", "space_group": "P-1", "property": "surface energy and band edges", "of": {"face": "(0 0 1)", "termination": "KO, with Si at 1.57 Å beneath it as cut"}, "method": {"name": "r²SCAN on a slab", "program": "dft"}, "notes": ["The cut isn't flat, but goes round some atoms.", "The cut breaks 19.8 K–O (2.72 to 3.54 Å) and 4.0 Nb–O (2.01 Å) bonds per nm², for the two new faces together.", "The slab is bare and stoichiometric. A learned potential (PET-OMat) chose its cut and starting positions, from which r²SCAN relaxed it, with its middle held.", "The remaining notes are on the crystal's structure and ground state.", "In a wide-gap oxide of Ti, V, Nb, Ta, Mo or W, the gap in r²SCAN is typically 0 to 15% below the measured edge of absorption, by our tests."], "caution": "Some of these results are doubtful; see the notes after them.", "structure": {"cell": {"a": 6.751, "b": 7.84, "c": 10.969, "alpha": 76.22, "beta": 89.83, "gamma": 72.34}, "sites": [["K", "2i", 0.2768, 0.2503, 0.4737], ["K", "2i", 0.3285, 0.1802, 0.1433], ["Nb", "2i", 0.2145, 0.7838, 0.6989], ["Si", "2i", 0.0188, 0.4077, 0.7822], ["Si", "2i", 0.1782, 0.8045, 0.0134], ["Si", "2i", 0.1746, 0.7968, 0.3801], ["Si", "2i", 0.4773, 0.3234, 0.7705], ["O", "1a", 0, 0, 0], ["O", "2i", 0.0042, 0.3792, 0.2521], ["O", "2i", 0.0497, 0.0079, 0.3114], ["O", "2i", 0.0964, 0.648, 0.3263], ["O", "2i", 0.0808, 0.6442, 0.0831], ["O", "2i", 0.1515, 0.7511, 0.5284], ["O", "2i", 0.2588, 0.7777, 0.8813], ["O", "2i", 0.2611, 0.2752, 0.795], ["O", "2i", 0.372, 0.8019, 0.1032], ["O", "2i", 0.3861, 0.9114, 0.643], ["O", "2i", 0.4205, 0.7583, 0.3475], ["O", "2i", 0.4451, 0.5392, 0.7419]], "relaxed_in": "r²SCAN", "starting_structure": "a calculated one from the Materials Project", "slab": {"atoms": 74, "thickness_A": 21.2, "surface_cell": {"a": 6.75, "b": 7.84, "gamma": 72.3}}}, "values": {"surface_energy_J_per_m2": null, "ionisation_energy_eV": null, "electron_affinity_eV": null}, "ground_state": {"method": "r²SCAN", "program": "dft", "energy_above_hull_meV_per_atom": 0, "magnetic_order": "none"}, "notes_on_the_results": {"notes": ["More than 3.5 Å below the face, neighbouring atoms move 0.7 Å against each other as the slab relaxes, so it may no longer be a piece of this crystal. So its figures are unreliable, and none is given as a value."], "on_the_method": {"known_error": "None applies, since it gives no value."}}, "run_times": {"this_property": ["The learned potential PET-OMat, first guess at the structure, which DFT may not use (37 atoms): 13 s on 4 vCPUs (Intel Xeon).", "The learned potential PET-OMat, screening and relaxations of candidate slabs, 4 runs: from 3.0 min (at most 128 atoms, 1 face) to 26 min (at most 128 atoms, 14 faces) on 16 vCPUs, summing to 41 min.", "r²SCAN relaxation in a fixed cell, 6 runs (cell with vacuum): from 18 s (37 atoms, 9 k-points, 8 steps) to 99 s (74 atoms, 9 k-points, 9 steps) on 16 vCPUs, summing to 5.7 min.", "r²SCAN single point, 10 runs: from 8 s (37 atoms, 9 k-points, cell with vacuum) to 38 s (74 atoms, 6 k-points, cell with vacuum) on 16 vCPUs, summing to 3.5 min.", "r²SCAN single point with band energies, 4 runs: from 12 s (37 atoms, 18 k-points, bands at 1 k-point) to 1.8 min (74 atoms, 9 k-points, bands at 20 k-points, cell with vacuum) on 16 vCPUs, summing to 4.5 min.", "r²SCAN single point with band energies (37 atoms, 12 k-points, bands at 1 k-point): 20 s on 4 vCPUs (Intel Xeon).", "HSE06 single point with band energies (37 atoms, 12 k-points, bands at 1 k-point): 22 s on 16 vCPUs (AMD EPYC).", "HSE06 single point (74 atoms, 4 k-points, cell with vacuum): 1.8 min on 16 vCPUs (Intel Xeon).", "Together these used 15 vCPU-hours.", "These runs were for 3 cuts of its faces together."]}}